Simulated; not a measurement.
{"material": "Pm-3m Pd₃Sn(111) on R-3m Sb(0001)", "family": "joints between two conductors", "design": {"substrate": "Sb", "film": "Pd3Sn", "fit": 1}, "method": "One abrupt interface between two stoichiometric slabs in vacuum, at 0 K, with the film strained to the substrate. Indices are on the axes of each space group's standard setting. Each crystal was relaxed beforehand in r²SCAN+rVV10 in VASP. The learned potential PET-MAD ranked its faces and endings, and with D3 chose the arrangement, and but for magnetic metals and some other magnets set the film's thinning and inner displacements and each slab's far face, which DFT holds as they are. r²SCAN+rVV10 in our DFT code (PAW, 480 eV, dipole correction) relaxed up to 6 Å on each side of the interface, and the same atoms of each slab alone, for up to three pairs of endings. The values are those of the pair with the highest work of separation less the cost of its two cuts, which is the potential's less what the bare slabs gain in DFT.", "check_against_measurements": {"summary": "The works were compared with published values for 30 pairs. The 6 pairs of solid elements, whose values rest on estimated surface energies, were 0.27 J/m² off (root mean square), but the 24 of a metal on a carbide, nitride or boride, mostly measured as liquid drops and then raised by 28% (the median by which the solid metals' calculated surface energies exceed their liquids' measured surface tensions), were 1.3 J/m² too high on average, and their differences hardly beat predicting none (1.15 against 1.26 J/m²). The work functions of 41 faces, nearly all of elements, were 0.31 eV off, and 0.11 eV too low on average. Works between other compounds, and the distance, are unchecked. About a fifth of the library was added after this comparison: most of its magnets, ordered alloys and semimetals, every crystal of over 24 atoms, and those with Pr, Nd or a noble gas.", "properties": {"work of separation": {"bar": "missed, with an error in a change of 1.18 J/m², against a bar of 0.45 and 1.44 for predicting no change", "least_change_taken_as_resolved": "1.45 J/m²"}, "contact potential": {"bar": "missed, with an error in a change of 0.41 eV, against a bar of 0.30 and 0.82 for predicting no change", "least_change_taken_as_resolved": "0.45 eV"}}}, "warnings": ["Nothing tests how far the two crystals would react in time, or whether this interface could be grown. Other faces, endings or oxygen contents can give very different values."], "caution": "Some of these results are doubtful; see the notes after them.", "substrate": {"formula": "Sb", "space_group": "R-3m", "lattice_lengths_A": [4.33, 4.33, 11.337], "face": "(0001)", "cells_in_the_ending": 1, "outer_planes_before_relaxing": "Sb, Sb at 1.5 Å", "bare_work_function_eV": 4.27}, "film": {"formula": "Pd3Sn", "space_group": "Pm-3m", "lattice_lengths_A": [3.993, 3.993, 3.993], "face": "(111)", "cells_in_the_ending": 1, "outer_planes_before_relaxing": "Pd₃Sn, Pd₃Sn at 2.3 Å", "on_the_relaxed_bare_face": "each element's outermost atom lies at a depth of 0.0 Å for Sn and 0.0 Å for Pd", "note": "The lattice lengths are the unstrained crystal's, and the bare levels the strained film's.", "bare_work_function_eV": 4.7}, "fit": "4 cells of Pd₃Sn(111) on 7 of Sb(0001), with [01-1] along [41-50], in 113.6 Å² and 136 atoms; the film is strained by +1.4% and +1.4% in the plane and −1.1% along its normal", "values": {"work_of_separation_J_per_m2": 1.29, "shortest_distance_across_A": 2.56, "contact_potential_eV": 0.43}, "standard_errors": {}, "definitions": {"work_of_separation_J_per_m2": "The energy to part the interface into two relaxed slabs, with the film still strained.", "shortest_distance_across_A": "The shortest distance between an atom of the substrate and one of the film.", "contact_potential_eV": "The film's work function less the substrate's, on the bare faces that join."}, "search": ["the learned potential PET-MAD, with D3's dispersion, relaxed 32 placings, and has a work of separation of 1.40 J/m² for this one", "Sb ends, before relaxing and in one cell of its face, in Sb, Sb at 1.5 Å", "Pd₃Sn ends, before relaxing and in one cell of its face, in Pd₃Sn, Pd₃Sn at 2.3 Å"], "other_endings": [], "bonding": "shortest distance across 2.56 Å (Pd–Sb, the film's atom first); contacts within 1.17 times their covalent radii and 0.7 Å of both atoms' shortest: Pd–Sb 13.2 per nm² at 2.56–3.19 Å, Sn–Sb 2.6 per nm² at 2.98–3.19 Å", "structure": {"cell_A": [[-2.165, 11.249, 0.0], [-8.659, -7.499, 0.0], [0.0, 0.0, 38.4]], "symbols": "Sb Sb Sb Sb Sb Sb Sb Sb Sb Sb Sb Sb Sb Sb Sb Sb Sb Sb Sb Sb Sb Sb Sb Sb Sb Sb Sb Sb Sb Sb Sb Sb Sb Sb Sb Sb Sb Sb Sb Sb Sb Sb Sb Sb Sb Sb Sb Sb Sb Sb Sb Sb Sb Sb Sb Sb Pd Pd Pd Sn Pd Pd Pd Sn Pd Pd Pd Sn Pd Pd Pd Sn Pd Pd Pd Sn Pd Pd Pd Sn Pd Pd Pd Sn Pd Pd Pd Sn Pd Pd Pd Sn Pd Pd Pd Sn Pd Pd Pd Sn Pd Pd Pd Sn Pd Pd Pd Sn Pd Pd Pd Sn Pd Pd Pd Sn Pd Pd Pd Sn Pd Pd Pd Sn Pd Pd Pd Sn Pd Pd Pd Sn Pd Pd Pd Sn", "substrate_atoms": 56, "positions_from_the_learned_potential_A": [[-6.49, -3.74, 7.06], [-4.33, -2.49, 8.57], [-6.49, -1.25, 10.89], [-4.33, -0.0, 12.38], [-4.33, -2.5, 14.64], [-6.47, -1.28, 16.16], [-6.36, -3.8, 18.36], [-4.13, -2.29, 19.87], [-8.66, 0.01, 7.06], [-6.49, 1.25, 8.57], [-8.65, 2.5, 10.89], [-6.49, 3.75, 12.38], [-6.49, 1.25, 14.64], [-8.68, 2.5, 16.17], [-8.7, -0.12, 18.26], [-6.56, 0.89, 19.91], [-4.33, 0.01, 7.06], [-2.16, 1.25, 8.57], [-4.32, 2.5, 10.89], [-2.16, 3.75, 12.38], [-2.16, 1.25, 14.64], [-4.33, 2.51, 16.14], [-4.31, 0.07, 18.2], [-2.28, 1.46, 19.89], [-6.49, 3.75, 7.06], [-4.33, 5.0, 8.57], [-6.49, 6.25, 10.89], [-4.33, 7.5, 12.38], [-4.33, 5.0, 14.64], [-6.5, 6.2, 16.17], [-6.52, 3.61, 18.37], [-4.52, 5.06, 19.93], [-8.66, -7.49, 7.06], [-8.66, 5.0, 8.57], [-8.65, -5.0, 10.89], [-6.49, -3.75, 12.38], [-8.66, 5.0, 14.64], [-8.64, -4.97, 16.18], [-0.03, 0.1, 18.36], [-8.59, 4.91, 20.01], [-2.16, 3.75, 7.06], [-8.66, -2.49, 8.57], [-2.16, 6.25, 10.89], [-8.66, -0.0, 12.38], [-8.66, -2.5, 14.64], [-2.17, 6.25, 16.12], [-2.28, 3.86, 18.3], [-8.61, -2.65, 19.8], [-4.33, 7.5, 7.06], [-2.16, 8.75, 8.57], [-2.16, -1.25, 10.89], [-2.16, 11.25, 12.38], [-2.16, 8.75, 14.64], [-2.16, -1.24, 16.16], [-4.32, 7.51, 18.27], [-2.15, 8.78, 19.73], [-6.73, -3.67, 31.26], [-9.45, -2.73, 31.26], [-8.9, -5.55, 31.26], [-2.95, 2.88, 31.34], [-1.33, 3.2, 29.04], [-7.27, -5.24, 29.04], [-7.82, -2.42, 29.04], [-5.11, -3.36, 29.06], [-4.57, 2.58, 26.78], [-1.87, 1.64, 26.78], [-2.41, 4.45, 26.78], [-8.36, -3.99, 26.78], [-6.79, -3.67, 24.56], [-9.49, -2.78, 24.51], [-8.93, -5.55, 24.51], [-2.92, 2.86, 24.49], [-1.31, 3.16, 22.06], [-7.31, -5.23, 22.25], [-7.86, -2.42, 22.27], [-0.73, 0.32, 22.38], [-3.48, 5.71, 31.26], [-6.2, 6.65, 31.26], [-5.65, 3.83, 31.26], [-8.36, 4.76, 31.34], [-6.75, 5.07, 29.04], [-4.03, 4.13, 29.04], [-4.57, 6.96, 29.04], [-1.86, 6.02, 29.06], [-9.98, 4.45, 26.78], [-7.28, 3.51, 26.78], [-7.82, 6.33, 26.78], [-5.11, 5.39, 26.78], [-3.49, 5.74, 24.54], [-6.2, 6.64, 24.51], [-5.65, 3.88, 24.56], [-8.34, 4.77, 24.47], [-6.71, 5.11, 22.09], [-3.98, 4.16, 22.3], [-4.56, 6.96, 22.16], [-6.15, 2.4, 22.39], [-7.81, 1.96, 31.26], [-10.53, 2.9, 31.26], [-9.98, 0.08, 31.26], [-4.03, 8.51, 31.34], [-2.42, 8.82, 29.04], [-8.36, 0.38, 29.04], [-8.9, 3.21, 29.04], [-6.19, 2.27, 29.06], [-5.65, 8.2, 26.78], [-2.95, 7.26, 26.78], [-3.49, 10.08, 26.78], [-9.44, 1.64, 26.78], [-7.81, 1.97, 24.51], [-10.49, 2.87, 24.55], [-9.92, 0.07, 24.53], [-4.04, 8.5, 24.48], [-2.33, 8.81, 22.27], [-8.28, 0.42, 22.17], [-8.87, 3.22, 22.19], [-1.87, 6.05, 22.35], [-2.4, 0.08, 31.26], [-5.12, 1.02, 31.26], [-4.57, -1.8, 31.26], [-7.28, -0.86, 31.34], [-5.66, -0.55, 29.04], [-2.94, -1.49, 29.04], [-3.49, 1.33, 29.04], [-0.78, 0.39, 29.06], [-8.9, -1.17, 26.78], [-6.19, -2.11, 26.78], [-6.74, 0.7, 26.78], [-4.03, -0.24, 26.78], [-2.42, 0.05, 24.51], [-5.11, 0.99, 24.49], [-4.58, -1.79, 24.48], [-7.25, -0.83, 24.46], [-5.62, -0.63, 22.08], [-2.89, -1.46, 22.17], [-3.53, 1.32, 22.22], [-5.21, -3.43, 22.38]], "relaxed_positions_A": [[-6.49, -3.74, 7.06], [-4.33, -2.49, 8.57], [-6.49, -1.25, 10.89], [-4.33, 0.0, 12.38], [-4.33, -2.5, 14.64], [-6.48, -1.27, 16.17], [-6.32, -3.82, 18.42], [-4.1, -2.29, 19.88], [-8.66, 0.01, 7.06], [-6.49, 1.25, 8.57], [-8.65, 2.5, 10.89], [-6.49, 3.75, 12.38], [-6.49, 1.25, 14.64], [-8.67, 2.5, 16.18], [-8.73, -0.16, 18.3], [-6.59, 0.85, 19.96], [-4.33, 0.01, 7.06], [-2.16, 1.25, 8.57], [-4.32, 2.5, 10.89], [-2.16, 3.75, 12.38], [-2.16, 1.25, 14.64], [-4.33, 2.51, 16.16], [-4.31, 0.09, 18.25], [-2.29, 1.5, 19.93], [-6.49, 3.75, 7.06], [-4.33, 5.0, 8.57], [-6.49, 6.25, 10.89], [-4.33, 7.5, 12.38], [-4.33, 5.0, 14.64], [-6.5, 6.2, 16.18], [-6.52, 3.58, 18.41], [-4.52, 5.07, 19.95], [-8.66, -7.49, 7.06], [-8.66, 5.0, 8.57], [-8.65, -5.0, 10.89], [-6.49, -3.75, 12.38], [-8.66, 5.0, 14.64], [-8.66, -4.99, 16.19], [-0.03, 0.12, 18.45], [-8.56, 4.89, 20.05], [-2.16, 3.75, 7.06], [-8.66, -2.49, 8.57], [-2.16, 6.25, 10.89], [-8.66, 0.0, 12.38], [-8.66, -2.5, 14.64], [-2.17, 6.24, 16.14], [-2.28, 3.89, 18.31], [-8.61, -2.7, 19.85], [-4.33, 7.5, 7.06], [-2.16, 8.75, 8.57], [-2.16, -1.25, 10.89], [-2.16, 11.25, 12.38], [-2.16, 8.75, 14.64], [-2.17, -1.26, 16.17], [-4.32, 7.5, 18.28], [-2.16, 8.76, 19.76], [-6.72, -3.67, 31.32], [-9.44, -2.73, 31.32], [-8.9, -5.55, 31.33], [-2.95, 2.88, 31.4], [-1.33, 3.19, 29.1], [-7.27, -5.24, 29.1], [-7.82, -2.42, 29.1], [-5.11, -3.36, 29.12], [-4.57, 2.57, 26.84], [-1.86, 1.63, 26.84], [-2.41, 4.45, 26.84], [-8.36, -3.99, 26.84], [-6.79, -3.68, 24.61], [-9.49, -2.79, 24.57], [-8.92, -5.55, 24.56], [-2.93, 2.87, 24.56], [-1.28, 3.14, 22.11], [-7.28, -5.22, 22.29], [-7.87, -2.4, 22.33], [-0.74, 0.32, 22.45], [-3.48, 5.7, 31.32], [-6.2, 6.64, 31.32], [-5.65, 3.82, 31.33], [-8.36, 4.76, 31.4], [-6.75, 5.07, 29.1], [-4.02, 4.13, 29.1], [-4.57, 6.95, 29.1], [-1.86, 6.01, 29.12], [-9.98, 4.45, 26.84], [-7.28, 3.51, 26.84], [-7.82, 6.32, 26.84], [-5.11, 5.38, 26.84], [-3.5, 5.75, 24.6], [-6.19, 6.65, 24.56], [-5.65, 3.89, 24.61], [-8.35, 4.76, 24.57], [-6.71, 5.12, 22.15], [-3.97, 4.15, 22.34], [-4.56, 6.92, 22.18], [-6.14, 2.4, 22.47], [-7.81, 1.95, 31.32], [-10.53, 2.89, 31.32], [-9.98, 0.07, 31.33], [-4.03, 8.5, 31.4], [-2.42, 8.82, 29.1], [-8.35, 0.38, 29.1], [-8.9, 3.2, 29.1], [-6.19, 2.26, 29.12], [-5.65, 8.2, 26.84], [-2.95, 7.26, 26.84], [-3.49, 10.07, 26.84], [-9.44, 1.63, 26.84], [-7.82, 1.97, 24.58], [-10.49, 2.86, 24.6], [-9.91, 0.07, 24.58], [-4.04, 8.5, 24.54], [-2.33, 8.79, 22.32], [-8.24, 0.46, 22.23], [-8.88, 3.24, 22.25], [-1.86, 6.04, 22.44], [-2.4, 0.08, 31.32], [-5.11, 1.02, 31.32], [-4.57, -1.8, 31.33], [-7.28, -0.87, 31.4], [-5.66, -0.56, 29.1], [-2.94, -1.5, 29.1], [-3.49, 1.33, 29.1], [-0.78, 0.39, 29.12], [-8.9, -1.18, 26.84], [-6.19, -2.12, 26.84], [-6.74, 0.7, 26.84], [-4.03, -0.24, 26.84], [-2.42, 0.05, 24.57], [-5.12, 0.99, 24.54], [-4.58, -1.78, 24.56], [-7.26, -0.85, 24.54], [-5.61, -0.62, 22.14], [-2.92, -1.5, 22.23], [-3.51, 1.31, 22.27], [-5.19, -3.39, 22.46]], "largest_force_eV_per_A": 0.022}, "notes_on_the_results": {"warnings": ["Sb has few states at its Fermi level, which its faces, strain or doping can therefore move, and it's calculated without spin–orbit coupling."]}, "run_times": ["structure search with the learned potential PET-MAD and D3 (136 atoms): 175 s on 16 vCPUs (AMD EPYC).", "r²SCAN+rVV10 relaxation of a slab in our DFT code, 3 runs (56 to 136 atoms): 39 to 1,190 s each on 16 vCPUs (AMD EPYC, Intel Xeon).", "r²SCAN+rVV10 single point of a slab in our DFT code (136 atoms): 725 s on 60 vCPUs (Intel Xeon).", "r²SCAN+rVV10 single point of a slab in our DFT code, 2 runs (56 to 80 atoms): 127 to 291 s each on 16 vCPUs (AMD EPYC)."]}